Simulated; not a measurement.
{"formula": "AgICl2", "space_group": "C2/m", "property": "refractive index and optical absorption", "method": {"name": "r²SCAN+rVV10 by independent particles, moved to HSE06's gap, without excitons, local fields, phonons or spin–orbit coupling", "program": "dft", "known_error": "In our tests on 54 crystals with direct gaps over 1.2 eV, it missed the refractive index measured below the gap by 3% on average, while Abbe numbers were about a quarter too high, and absorption near the edge was often only half the measured."}, "notes": ["Local fields, which are strong in a molecule or a molecular ion, would lower the index most along its bonds, and can halve the birefringence. If p, d or f levels of I form a band edge, spin–orbit coupling mixes them, which can brighten a weak or forbidden transition, though not one that parity forbids, and can shrink the spread between polarisations.", "The onsets share the error of HSE06's gap. In our tests on 80 compounds of Cu or Ag, HSE06 missed the measured gap by 0.35 eV on average, and was usually too narrow.", "Coordinates of k are in the reciprocal axes of the conventional cell."], "caution": "Some of these results are doubtful; see the notes after them.", "values": {"refractive_index_at_long_wavelengths": 2.31, "electronic_permittivity": 5.33, "refractive_index_at_589_nm": 2.56, "refractive_index_at_589_nm_by_polarisation": {"along b": 1.98, "at 28° from a": 2.05, "at 30° from c": 3.39}, "birefringence_at_long_wavelengths": 1.021, "birefringence_at_589_nm": 1.417, "abbe_number": null, "onset_of_direct_absorption_at_1_per_μm_eV": 2.17, "onset_above_band_gap_eV": 0.47, "onset_of_direct_absorption_at_10_per_μm_eV": 2.94, "direct_absorption_at_589_nm_per_μm": 0.85, "efficiency_of_an_ideal_solar_cell_0.5_μm_thick_by_direct_absorption_percent": 19.4}, "structure": {"cell": {"a": 7.103, "b": 4.081, "c": 7.485, "beta": 92.1}, "sites": [["Ag", "2a", 0, 0, 0], ["I", "2d", 0, 0.5, 0.5], ["Cl", "4i", 0.3402, 0, 0.1839]], "relaxed_in": "r²SCAN+rVV10", "starting_structure": "a calculated one from the Alexandria database"}, "ground_state": {"method": "r²SCAN+rVV10", "program": "dft", "energy_above_hull_meV_per_atom": 31, "magnetic_order": "none"}, "notes_on_the_results": {"notes": ["Every transition is moved up by 0.79 eV, which makes the least direct gap 1.70 eV, as in HSE06. That is also its band gap, to within 0.02 eV.", "The transition across r²SCAN+rVV10's least direct gap, at a point near k = (0.14, 0, 0.44), is weak: its Kane energy 2|p|²/m is 0.05 eV, as a mean over polarisations. The first transition at that point whose mean Kane energy is 1 eV or more lies 2.61 eV higher.", "Direct absorption that is under 1 per μm, but can still matter in a thick piece, begins at the least direct gap of 1.70 eV.", "Some polarisation reaches 1 per μm at 1.74 eV, and at 2.31 eV all of them do, a spread of 0.56 eV. The first polarisation lies along b and the last at 27° from a, 90° apart.", "Up to 9 eV, the mean ε₂, smoothed by 0.1 eV, has peaks of 7.8 at 3.7 eV, 3.5 at 6.3 eV and 5.1 at 8.3 eV.", "Light of 589 nm lies above the direct gap, so the index there is the real part of a complex one, which we haven't tested and which can change fast with the wavelength. The mean index rises by 0.2195 from 656 to 486 nm, for an Abbe number of 7.1, which doesn't count, since the crystal absorbs at or near those wavelengths.", "Sunlight (AM1.5G) offers 22.6 mA/cm² above the band gap of 1.69 eV, of which a film 500 nm thick on a mirror, with no reflection at its front, absorbs 15.2. With only the radiative loss of a perfect absorber with that gap, a film's efficiency would be 19.4%.", "The remaining notes are on the crystal's structure and ground state.", "At its size, the gap in r²SCAN+rVV10 is typically 20 to 40% too narrow, by our tests, and can be under half the real one."]}, "run_times": {"this_property": ["HSE06 single point with band energies (4 atoms, 144 k-points, bands at 6 k-points): 9 s on 16 vCPUs (AMD EPYC).", "r²SCAN+rVV10 single point with independent-particle optics (4 atoms, 324 k-points, 46 bands, k·p interpolation between the k-points): 67 s on 4 vCPUs (Intel Xeon).", "r²SCAN+rVV10 single point with independent-particle optics (4 atoms, 324 k-points, 1 k-point for the optics, 7 empty bands): 34 s on 4 vCPUs (Intel Xeon).", "Together these used 9.1 vCPU-minutes."]}}